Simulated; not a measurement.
{"formula": "BaZrS3", "space_group": "Pnma", "property": "the electronic and static permittivities, Born charges and optical vibrations at Γ", "method": {"name": "the dielectric response, starting from the crystal as relaxed in HSEsol", "program": "our DFT code", "run_in": "HSEsol", "by_quantity": ["birefringence: HSEsol, of the electrons alone, at long wavelengths; in size", "refractive index: HSEsol, of the electrons alone, at long wavelengths"], "in_general": "Perturbation theory gives the electronic permittivity and, except in most magnets, the Born charges. Where it can't take the ground state's functional, another stands in. Harmonic vibrations give the ions' part. Against measurements, r²SCAN's electronic permittivity was typically 5% off (HSE06's 2%), at worst 31% high or 66% low, and the top frequency 3%. Across 120 crystals, r²SCAN's static permittivity was typically 4% off below 20, and 21% above. Our DFT code gives the electrons' response and force constants. A repeat uses VASP. Our own scripts take slopes where runs give only forces or Berry phases, impose symmetry and sum rules, find the modes, and apply Gonze and Lee's formulas.", "caveats": ["Our DFT code calculated the response to a field and the vibrations at Γ by perturbation theory in HSEsol, for the relaxed crystal. The force constants come from a coarser k-mesh than usual, and are corrected by the change that r²SCAN shows between the two. The field's k-mesh was a little too coarse. So the response is corrected by two thirds of the change that r²SCAN shows from that mesh to a converged one, since HSE06's electronic permittivity changed by about that share in our tests.", "Those differ slightly, which adds to the error of any difference between the runs, and can by itself fail a check."]}, "caution": "Some of these results are doubtful; see the notes after them.", "structure": {"cell": {"a": 7.056, "b": 9.911, "c": 6.944}, "sites": [["Ba", "4c", 0.0492, 0.25, 0.4893], ["Zr", "4a", 0, 0, 0], ["S", "4c", 0.4941, 0.25, 0.5642], ["S", "8d", 0.2103, 0.5337, 0.7101]], "relaxed_in": "HSEsol", "starting_structure": "a calculated one from the Materials Project"}, "values": {"electronic_permittivity": 7.83, "static_permittivity": null, "refractive_index": 2.799, "birefringence": 0.024, "lowest_optical_vibration_at_Γ_in_cm⁻¹": 53, "highest_vibration_at_Γ_without_the_longitudinal_shift_in_cm⁻¹": 435, "highest_vibration_at_Γ_with_the_longitudinal_shift_in_cm⁻¹": 435}, "notes_on_the_results": {"notes": ["Our DFT code calculated the response to a field and the vibrations at Γ by perturbation theory in HSEsol, for the relaxed crystal. The force constants come from a coarser k-mesh than usual, and are corrected by the change that r²SCAN shows between the two. The field's k-mesh was a little too coarse. So the response is corrected by two thirds of the change that r²SCAN shows from that mesh to a converged one, since HSE06's electronic permittivity changed by about that share in our tests. Uncorrected, its mean is 7.67.", "Electronic permittivity ε∞, with the ions held: 7.84 along a, 7.89 along b and 7.76 along c, with a mean of 7.83. Well below the gap and above the vibrations, the mean gives a refractive index of 2.799, and the birefringence is 0.024.", "Born charges in e, as means over directions: Ba +2.68, Zr +7.43, S1 −3.38 (principal values −6.08, −2.17 and −1.89), S2 −3.36 (principal values −5.98, −2.08 and −2.03).", "The static permittivity is too unsure to count as a result. It rests on a soft polar vibration, at about 55 cm⁻¹, which may need a finer k-mesh than this calculation has. As calculated, the static permittivity would be 51.9 along a, 58.9 along b and 57.7 along c, with a mean of 56.1. The polar vibrations' mean frequency, weighted by what each adds and taken over inverse squares, is only roughly 92 cm⁻¹.", "Optical vibrations at Γ, without the longitudinal shift, run from 53 to 435 cm⁻¹, and number 57. The lowest one's kinetic energy is 51% Ba, 33% Zr and 16% S, and the highest one's 100% S. With the field that a long polar wave brings, the polar vibrations reach 410 cm⁻¹ at most, so the highest frequency is still the 435 of one that isn't polar."], "on_the_method": {"caveats": ["The static permittivity is too unsure to count as a result. It rests on a soft polar vibration, at about 55 cm⁻¹, which may need a finer k-mesh than this calculation has."]}}, "run_times": {"this_calculation": ["Our DFT code, HSEsol DFPT Γ-point phonons with their ground state (20 atoms, 8 k-points): 17 min on 16 vCPUs (AMD EPYC).", "Our DFT code, r²SCAN DFPT Γ-point phonons with their ground state, 2 runs (20 atoms): 45 s (8 k-points) and 57 s (72 k-points) on 16 vCPUs.", "Our DFT code, HSEsol single point (20 atoms, 24 k-points): 92 s on 16 vCPUs (AMD EPYC).", "Our DFT code, HSEsol DFPT permittivity and Born charges with their ground state (20 atoms, 24 k-points): 24 min on 32 vCPUs (AMD EPYC).", "Our DFT code, r²SCAN DFPT permittivity and Born charges with their ground state (20 atoms, 24 k-points): 2.0 min on 16 vCPUs (Intel Xeon).", "Our DFT code, r²SCAN DFPT permittivity and Born charges with their ground state (20 atoms, 72 k-points, further k-points of its own for the field's response): 98 s on 16 vCPUs (AMD EPYC).", "Together these used 19 vCPU-hours."]}}